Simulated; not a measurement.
{"formula": "La8As3Se4", "space_group": "C2/m", "property": "Bader charges", "method": {"name": "r²SCAN+rVV10, with Bader's analysis of the density", "program": "our DFT code", "known_error": "In our tests on over 100 crystals, our DFT code's and VASP's mean charges of an element differed by 0.01 e in the median, and by about 0.3 e at most, in perchlorates, where our DFT code's match a calculation with all the electrons."}, "notes": ["Sites are numbered by element in the order of the structure's list, and are given only where an element's atoms differ by 0.05 e or more.", "A Bader charge is not an oxidation state: in a salt it's usually smaller, and in an alloy it also counts how the atoms share the space.", "Our own script averages the atoms' charges, and gives any maximum of the density on a bond between two like atoms of a non-metal or metalloid to those atoms.", "Electrons between the atoms, as in an electride, count as an atom's unless the density has a maximum there."], "structure": {"cell": {"a": 12.16, "b": 12.189, "c": 8.617, "beta": 134.89}, "sites": [["La", "4g", 0, 0.2473, 0], ["La", "4h", 0, 0.2489, 0.5], ["La", "4i", 0.2449, 0, 0.9949], ["La", "4i", 0.2493, 0, 0.4951], ["As", "2a", 0, 0, 0], ["As", "4f", 0.25, 0.25, 0.5], ["Se", "2b", 0, 0.5, 0], ["Se", "2c", 0, 0, 0.5], ["Se", "4e", 0.25, 0.25, 0]], "relaxed_in": "r²SCAN+rVV10", "starting_structure": "a calculated one from the Alexandria database"}, "values": {"mean_charges_e": {"La": 1.46, "As": -1.82, "Se": -1.49}, "charges_of_unlike_sites_e": {"La1": 1.61, "La2": 1.42, "La3": 1.35, "La4": 1.45}, "mean_basin_volumes_Å3": {"La": 26.3, "As": 35.4, "Se": 33.0}, "electrons_outside_the_atoms_per_formula_unit": 0.21}, "ground_state": {"method": "r²SCAN+rVV10", "program": "our DFT code", "energy_above_hull_meV_per_atom": 48, "magnetic_order": "none"}, "notes_on_the_results": {"notes": ["The density has maxima away from the nuclei, whose 0.21 electrons per formula unit belong to no atom."]}, "run_times": {"this_property": ["Our DFT code, r²SCAN+rVV10 single point with Bader charges (15 atoms, 192 k-points): 33 s on 16 vCPUs (Intel Xeon)."]}}